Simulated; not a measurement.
{"formula": "Fe3B", "space_group": "Pnma", "property": "surface energy and work function", "of": {"face": "(1 0 0)", "termination": "Fe, with B at 0.73 Å beneath it as cut"}, "method": {"name": "r²SCAN on a slab", "program": "dft", "known_error": "In our r²SCAN tests on four faces of Fe and Ni, work functions were 0.25 to 1.0 eV too low, and Fe's mean surface energy matched measurement; other magnets' are untested."}, "notes": ["The slab was started in the crystal's magnetic order, and no other was tried at the face.", "The surface stress is rough: in our test on one face of a metal, it went from 0.8 to 1.9 N/m with the mesh and the thickness.", "The moments are sizes, for each element's outermost atoms, however deep those lie. Each is within a sphere whose radius is about 0.4 of its atom's shortest bond, so a change in that bond at the face changes the value by that alone.", "The cut isn't flat, but goes round some atoms.", "The cut breaks 62.1 Fe–Fe (2.42 to 2.89 Å) and 20.7 Fe–B (2.08 to 2.17 Å) bonds per nm², for the two new faces together.", "The slab is bare and stoichiometric. A learned potential (PET-OMat) chose its cut and starting positions, from which r²SCAN relaxed it. A reconstruction may have been missed, and no other thickness was tried.", "The remaining notes are on the crystal's structure and ground state.", "r²SCAN puts the magnetic metals Cr, Fe and Co too low in energy beside many of their compounds, so one that has been made can seem unstable, most of all where that element is among its competing phases.", "r²SCAN can give a metal moments that are too large, or that the real one lacks, and can choose the wrong order."], "values": {"surface_energy_J_per_m2": 2.93, "work_function_eV": 4.02, "tensile_surface_stress_averaged_over_directions_N_per_m": 2.0, "outer_atoms_move_out_from_slab_middle_A": {"Fe": -0.21}, "moment_within_spheres_of_topmost_atoms_μB": {"Fe": 2.86}, "their_moment_within_spheres_in_the_crystal_μB": {"Fe": 2.67}}, "structure": {"cell": {"a": 5.491, "b": 6.702, "c": 4.322}, "sites": [["Fe", "4c", 0.0196, 0.25, 0.1088], ["Fe", "8d", 0.1761, 0.0552, 0.6459], ["B", "4c", 0.386, 0.25, 0.9209]], "relaxed_in": "r²SCAN", "starting_structure": "a calculated one from the Materials Project", "slab": {"atoms": 32, "thickness_A": 11.0, "surface_cell": {"a": 4.32, "b": 6.7, "gamma": 90.0}}}, "ground_state": {"method": "r²SCAN", "program": "dft", "energy_above_hull_meV_per_atom": 21, "magnetic_order": "ferromagnetic"}, "run_times": {"this_property": ["The learned potential PET-OMat, first guess at the structure, which DFT may not use (16 atoms): 7 s on 4 vCPUs (AMD EPYC).", "The learned potential PET-OMat, screening and relaxations of candidate slabs, 4 runs (at most 96 atoms): from 45 s (1 face) to 2.5 min (12 faces) on 16 vCPUs (AMD EPYC), summing to 5.3 min.", "r²SCAN relaxation in a fixed cell, 3 runs (spin-polarised, cell with vacuum): from 73 s (32 atoms, 63 k-points, 6 steps) to 2.5 min (48 atoms, 45 k-points, 5 steps) on 16 vCPUs, summing to 5.1 min.", "r²SCAN single point, 6 runs (spin-polarised): from 33 s (16 atoms, 1,404 k-points) to 3.1 min (48 atoms, 91 k-points, cell with vacuum) on 16 vCPUs, summing to 8.5 min.", "Together these used 5.1 vCPU-hours.", "These runs were for 3 cuts of its faces together."]}}